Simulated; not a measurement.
{"molecule": "V(NCO)4", "what": "The cross section and rate for the ionisation of tetrakis(isocyanato)vanadium by electrons, with its polarisability, in the gas", "formula": "C4N4O4V", "ligands": {"NCO": "isocyanato"}, "about": "Each species is calculated as one molecule in vacuum, in its lowest form found. Molecules are chosen to fill series, and some have never been made.", "series": ["The ions of M(NCO)4, in the gas", "The ions of VX4, in the gas", "The ions of VCl₄₋ₙ(NCO)ₙ, in the gas"], "method": {"structure": "The lowest form found of the neutral, a doublet, from starts that the learned potential OrbMol-v2 proposed. It was relaxed in ωB97X-D3(BJ), in PySCF.", "cross_section": "The binary-encounter-Bethe (BEB) model of Kim and Rudd (Phys. Rev. A 50, 3954), a formula with no fitted constant, on the binding and kinetic energies of Hartree–Fock orbitals from PySCF 2.15.1. Those are in def2-TZVP. The level with the largest share (56%) of the orbital that ωB97X-D3(BJ)'s ion lacks is moved to ωB97M-V's vertical ionisation energy, as is any that lies above that, and the others keep Hartree–Fock's energies, which are often too deep. The rates depend strongly on those levels, so they're rougher than the peak. It's the total over all the ions that a collision gives, but leaves out excitation followed by autoionisation. Orbitals of like energies are listed together. Atoms beyond Ne have that basis uncontracted, and SBKJC core potentials, after Huo and Kim (Chem. Phys. Lett. 319, 576). Ionisation from those cores is left out.", "on_G₀W₀'s_levels": "The same sum, on ωB97X-D3(BJ)'s orbitals in that basis, with their binding energies from PySCF's G₀W₀ (density-fitted, by analytic continuation), and with no level moved. Each estimates a band of the photoelectron spectrum, without spin–orbit coupling, though beyond about 20 eV a real band often breaks up into satellites. Levels that DFT puts deeper than 40 eV only keep DFT's energies, and are marked so. A level's make-up is Löwdin's, in the free atoms' orbitals. Each spin has levels of its own, which only roughly stand for the ion's multiplets.", "dipole_and_polarisability": "ωB97M-V without its VV10 term, in PySCF, with all electrons in x2c-TZVPPall and diffuse functions. The polarisability is the electronic part alone, from the dipole in small static fields."}, "checks_against_measurements": ["On 1 measured peak cross section of a transition metal's compound, BEB on Hartree–Fock's levels is off by 0.30 Å² (2.0%), but that is too few to judge. BEB on G₀W₀'s levels is off by 9.7%.", "The rates, and the cross sections away from the peak, aren't checked.", "On 23 measured first photoelectron bands of transition metals' compounds (mostly closed shells), G₀W₀ is off by a mean of 0.25 eV (2.6%) and at most 0.7 eV, which passes the limit of 5% that was set beforehand. Their deeper levels aren't checked.", "On 16 measured polarisabilities (of hydrides, halides, three metallocenes and OsO4), ωB97M-V is off by a mean of 0.31 Å³ (3.6%), which passes the limit of 6% that was set beforehand, as do its trends. It had no case like this one, so this counts as unchecked."], "doubts": ["Some of these results are doubtful; see the notes after them."], "vertical_ionisation_energy_eV": {"ωB97M-V": 9.23, "PBE0-D3(BJ)": 8.84, "r²SCAN-D4": 8.18, "B2GP-PLYP-D3(BJ)": 7.78}, "Hartree–Fock_orbitals_[binding_eV,kinetic_eV,electrons]": [[12.3, 51.8, 5], [12.3, 65.3, 1, "moved to the ionisation energy"], [12.6, 51.9, 1], [13.5, 49.7, 6], [13.6, 50.8, 1], [14.0, 52.7, 2], [17.9, 68.2, 1], [18.3, 46.6, 15], [19.7, 64.7, 6], [20.0, 63.9, 1], [20.0, 77.6, 1], [20.0, 97.1, 1], [21.2, 68.7, 6], [21.6, 57.9, 2], [34.4, 60.2, 8], [40.5, 75.2, 8], [59.6, 75.3, 2], [61.7, 75.9, 2], [63.5, 76.3, 2], [93.4, 41.7, 1], [95.8, 41.9, 1], [311.0, 436.0, 8], [424.6, 601.7, 8], [561.5, 794.4, 8]], "BEB_cross_section_Å²": {"10 eV": 0.0373, "12 eV": 0.139, "15 eV": 1.05, "20 eV": 3.47, "30 eV": 9.15, "50 eV": 15.0, "70 eV": 17.1, "100 eV": 17.8, "200 eV": 15.5, "500 eV": 9.83, "1000 eV": 6.15}, "its_peak": {"eV": 98, "Å²": 17.8}, "BEB_rate_coefficient_for_Maxwellian_electrons_m³_per_s": {"kT = 2 eV": {"value": 1.6e-16, "with_the_methods'_highest_and_lowest_ionisation_energies": [1.6e-16, 2.6e-16]}, "kT = 3 eV": {"value": 1.6e-15, "with_the_methods'_highest_and_lowest_ionisation_energies": [1.6e-15, 2e-15]}, "kT = 5 eV": {"value": 1.3e-14, "with_the_methods'_highest_and_lowest_ionisation_energies": [1.3e-14, 1.5e-14]}, "kT = 10 eV": {"value": 8.9e-14, "with_the_methods'_highest_and_lowest_ionisation_energies": [8.9e-14, 9.2e-14]}}, "on_G₀W₀'s_levels": {"G₀W₀_levels_[binding_eV,kinetic_eV,electrons,make-up]": [[9.4, 97.8, 1, "37% N 2p, 32% V 3d"], [11.2, 55.4, 6, "60% N 2p, 36% O 2p"], [12.1, 53.5, 6, "55% N 2p, 38% O 2p"], [12.3, 56.0, 1, "48% N 2p, 38% O 2p"], [12.6, 59.6, 2, "42% N 2p, 38% O 2p"], [13.0, 92.5, 1, "56% V 3d, 26% O 2p"], [16.3, 46.5, 15, "40% O 2p, 37% C 2p"], [16.4, 48.3, 1, "34% C 2p, 34% O 2p"], [16.9, 68.1, 6, "38% O 2p, 31% N 2p"], [17.3, 65.7, 2, "54% O 2p"], [18.1, 70.9, 6, "32% O 2p, 24% N 2p"], [18.5, 57.9, 2, "42% N 2p"], [29.0, 61.9, 8, "45% N 2s, 27% C 2p"], [34.4, 76.5, 8, "55% O 2s"], [51.2, 74.2, 2, "97% V 3p", "DFT's"], [52.7, 74.7, 4, "97% V 3p", "DFT's"], [79.8, 41.1, 2, "95% V 3s", "DFT's"], [284.1, 435.2, 8, "99% C 1s", "DFT's"], [393.3, 601.2, 8, "100% N 1s", "DFT's"], [524.9, 793.7, 8, "100% O 1s", "DFT's"]], "BEB_cross_section_Å²": {"10 eV": 0.0188, "12 eV": 0.26, "15 eV": 1.79, "20 eV": 5.53, "30 eV": 12.2, "50 eV": 18.7, "70 eV": 21.0, "100 eV": 21.5, "200 eV": 18.4, "500 eV": 11.5, "1000 eV": 7.16}, "its_peak": {"eV": 92, "Å²": 21.5}, "BEB_rate_coefficient_for_Maxwellian_electrons_m³_per_s": {"kT = 2 eV": 2.6e-16, "kT = 3 eV": 2.6e-15, "kT = 5 eV": 2e-14, "kT = 10 eV": 1.2e-13}, "agreement": "Its first level, at 9.43 eV, is 2% above ωB97M-V's vertical ionisation energy. Its peak is 21% above that on Hartree–Fock's levels, and its rate at kT = 3 eV is 59% above theirs."}, "in_ωB97M-V": {"dipole_moment_D": 0.01, "mean_polarisability_Å³": 21.9}, "atoms_in_ωB97X-D3(BJ)_Å": "V 0.000 0.000 0.000; O 3.211 1.836 -1.955; C 2.355 1.302 -1.371; N 1.479 0.744 -0.761; O -1.210 2.071 3.432; C -0.887 1.532 2.449; N -0.558 0.984 1.429; O -2.680 -0.061 -3.211; C -1.981 -0.056 -2.278; N -1.268 -0.052 -1.308; O 0.681 -3.772 1.684; C 0.515 -2.737 1.173; N 0.348 -1.672 0.638", "notes_on_the_results": {"doubts": ["ωB97M-V lies 0.38 eV outside the other functionals' range for the vertical ionisation energy, so the main value is unsure. In smaller compounds of transition metals where it did so, CCSD(T) usually lay towards the others."]}, "run_times": ["ωB97X-D3(BJ) relaxations of a neutral species, with its vibrations, and its single points in four functionals and with spin–orbit coupling, and its ions at that structure, its Hartree–Fock orbitals and its dipole in small fields, in PySCF (13 atoms): 1,749 s on 16 vCPUs (AMD EPYC).", "ωB97X-D3(BJ) single points of a neutral and its cation, with the neutral's Hartree–Fock orbitals and G0W0 levels, in PySCF (13 atoms): 562 s on 16 vCPUs (AMD EPYC)."]}